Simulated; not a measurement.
{"series": "Al adatoms on faces of Al", "what_changes": "the face", "about": "These values are gathered from the members' own records, and the series may have further members that aren't given here. A pair of members is compared in the methods that have both. The methods disagree on it if two put it in opposite orders, each by more than any stated margin, and it's otherwise too close to tell if one is within that margin. Signs are counted likewise. A percentage is null where the mean size is within the margin. Agreement between methods doesn't show that they're right.", "quantities": [{"quantity": "barrier for hopping, in the easiest direction, in eV", "methods_and_checks": ["Plane-wave PAW in the DFT code. Sites and paths were searched on a learned potential that was corrected to each member's first method, and were converged in every semilocal one, while any hybrid's values are single points. A barrier for hopping is the highest saddle on the lowest route that was found from the adatom's lowest site to a copy of it, less that site's energy. On flat faces, mostly of metals, r²SCAN+rVV10's barriers have a median error of 26% against 87 measurements, which misses our mark of 20%."], "members": [{"member": "Al(100)", "r²SCAN+rVV10": 0.636, "PBEsol": 0.61, "RPBE": 0.574}, {"member": "Al(110)", "r²SCAN+rVV10": 0.615, "PBEsol": 0.557, "RPBE": 0.554}, {"member": "Al(111)", "r²SCAN+rVV10": 0.049, "PBEsol": 0.038, "RPBE": 0.038}], "agreement": {"margin": 0.02, "all methods": {"on_each_member's_sign": {"agree": 3, "disagree": 0}, "on_each_pair's_order": {"agree": 2, "disagree": 0, "too_close_to_tell": 1}}, "PBEsol against r²SCAN+rVV10": {"on_each_member's_sign": {"agree": 3, "disagree": 0}, "on_each_pair's_order": {"agree": 3, "disagree": 0}, "mean_difference": -0.0317, "mean_absolute_difference_as_percent_of_the_mean_size": 7.3, "mean_absolute_difference_in_changes_between_members_as_percent_of_their_mean_size": 8.0}, "RPBE against r²SCAN+rVV10": {"on_each_member's_sign": {"agree": 3, "disagree": 0}, "on_each_pair's_order": {"agree": 2, "disagree": 0, "too_close_to_tell": 1}, "mean_difference": -0.0447, "mean_absolute_difference_as_percent_of_the_mean_size": 10.3, "mean_absolute_difference_in_changes_between_members_as_percent_of_their_mean_size": 8.7}}}, {"quantity": "barrier for exchange with a surface atom, in eV", "methods_and_checks": ["Plane-wave PAW in the DFT code. Sites and paths were searched on a learned potential that was corrected to each member's first method, and were converged in every semilocal one, while any hybrid's values are single points. In an exchange the adatom takes a surface atom's place, and that atom becomes the adatom. On flat faces, mostly of metals, r²SCAN+rVV10's barriers have a median error of 26% against 87 measurements, which misses our mark of 20%."], "members": [{"member": "Al(100)", "r²SCAN+rVV10": 0.244, "PBEsol": 0.171, "RPBE": 0.115}, {"member": "Al(110)", "r²SCAN+rVV10": 0.651, "PBEsol": 0.544, "RPBE": 0.529}], "agreement": {"margin": 0.02, "all methods": {"on_each_member's_sign": {"agree": 2, "disagree": 0}, "on_each_pair's_order": {"agree": 1, "disagree": 0}}, "PBEsol against r²SCAN+rVV10": {"on_each_member's_sign": {"agree": 2, "disagree": 0}, "on_each_pair's_order": {"agree": 1, "disagree": 0}, "mean_difference": -0.09, "mean_absolute_difference_as_percent_of_the_mean_size": 20.1, "mean_absolute_difference_in_changes_between_members_as_percent_of_their_mean_size": 8.4}, "RPBE against r²SCAN+rVV10": {"on_each_member's_sign": {"agree": 2, "disagree": 0}, "on_each_pair's_order": {"agree": 1, "disagree": 0}, "mean_difference": -0.126, "mean_absolute_difference_as_percent_of_the_mean_size": 28.0, "mean_absolute_difference_in_changes_between_members_as_percent_of_their_mean_size": 1.7}}}, {"quantity": "adsorption energy, in eV", "methods_and_checks": ["Plane-wave PAW in the DFT code. Sites and paths were searched on a learned potential that was corrected to each member's first method, and were converged in every semilocal one, while any hybrid's values are single points. An adsorption energy is from the clean slab and the free atom, and is negative where the atom binds. Against 26 measured adsorption energies of metal atoms, nearly all on metals, r²SCAN+rVV10's median error is 26% (0.53 eV; always guessing the measured median gives 15%), and it binds too strongly in 21. That misses our mark of 10%."], "members": [{"member": "Al(100)", "r²SCAN+rVV10": -3.198, "PBEsol": -3.303, "RPBE": -2.803}, {"member": "Al(110)", "r²SCAN+rVV10": -3.742, "PBEsol": -3.8, "RPBE": -3.22}, {"member": "Al(111)", "r²SCAN+rVV10": -2.866, "PBEsol": -2.974, "RPBE": -2.454}], "agreement": {"margin": 0.02, "all methods": {"on_each_member's_sign": {"agree": 3, "disagree": 0}, "on_each_pair's_order": {"agree": 3, "disagree": 0}}, "PBEsol against r²SCAN+rVV10": {"on_each_member's_sign": {"agree": 3, "disagree": 0}, "on_each_pair's_order": {"agree": 3, "disagree": 0}, "mean_difference": -0.0903, "mean_absolute_difference_as_percent_of_the_mean_size": 2.8, "mean_absolute_difference_in_changes_between_members_as_percent_of_their_mean_size": 5.7}, "RPBE against r²SCAN+rVV10": {"on_each_member's_sign": {"agree": 3, "disagree": 0}, "on_each_pair's_order": {"agree": 3, "disagree": 0}, "mean_difference": 0.443, "mean_absolute_difference_as_percent_of_the_mean_size": 13.6, "mean_absolute_difference_in_changes_between_members_as_percent_of_their_mean_size": 14.5}}}]}